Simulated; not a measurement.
{"formula": "K2InCl5·H2O", "space_group": "Pnma", "property": "surface energy and band edges", "of": {"face": "(1 0 0)", "termination": "Cl, with O at 0.23 Å beneath it as cut"}, "method": {"name": "r²SCAN on a slab, with HSE06 for the band edges that are marked so", "program": "dft", "known_error": "In our tests on ten faces, ionisation energies were on average 0.4 eV off in HSE06 and 0.8 in r²SCAN, and up to 1.1 and 1.7 too low (MgO), and seven faces' affinities 0.3 and 0.4 eV off on average, and up to 0.9 and 1.2; the surface energy is untested."}, "notes": ["The band edges are the crystal's own, and leave out the face's states in the gap.", "The cut parts a slightly buckled plane of atoms, and a face that ends in the whole plane can have very different values.", "The cut breaks 11.1 K–Cl (3.31 to 3.85 Å) and 2.8 In–O (2.19 Å) bonds per nm², for the two new faces together.", "The slab is bare and stoichiometric. A learned potential (PET-OMat) chose its cut and starting positions, from which r²SCAN relaxed it, with its middle held. A reconstruction may have been missed.", "The remaining notes are on the crystal's structure and ground state.", "The gap in r²SCAN is typically 20 to 30% too narrow, by our tests."], "values": {"surface_energy_J_per_m2": 0.27, "ionisation_energy_eV": 7.92, "electron_affinity_eV": 3.66, "ionisation_energy_hse06_eV": 8.52, "electron_affinity_hse06_eV": 3.44, "gap_at_face_eV": 4.14, "filled_surface_states_above_valence_top_eV": 0.13, "tensile_surface_stress_averaged_over_directions_N_per_m": 0.4, "outer_atoms_move_out_from_slab_middle_A": {"Cl": -0.15}}, "structure": {"cell": {"a": 14.017, "b": 9.55, "c": 7.54}, "sites": [["K", "8d", 0.1522, 0.002, 0.1205], ["In", "4c", 0.3906, 0.25, 0.1911], ["O", "4c", 0.0223, 0.25, 0.4655], ["H", "8d", 0.0424, 0.1677, 0.5333], ["Cl", "4c", 0.2439, 0.25, 0.3782], ["Cl", "4c", 0.2935, 0.25, 0.9108], ["Cl", "4c", 0.4939, 0.25, 0.4662], ["Cl", "8d", 0.1033, 0.4876, 0.6945]], "relaxed_in": "r²SCAN", "starting_structure": "a measured one from the Crystallography Open Database", "slab": {"atoms": 88, "thickness_A": 28.0, "surface_cell": {"a": 7.54, "b": 9.55, "gamma": 90.0}}}, "ground_state": {"method": "r²SCAN", "program": "dft", "energy_above_hull_meV_per_atom": 0, "magnetic_order": "none"}, "notes_on_the_results": {"notes": ["Another cut of this face gives 0.19 J/m²."]}, "run_times": {"this_property": ["The learned potential PET-OMat, first guess at the structure, which DFT may not use (44 atoms): 10 s on 4 vCPUs (Intel Xeon).", "The learned potential PET-OMat, screening and relaxations of candidate slabs, 4 runs: from 4.4 min (at most 128 atoms, 1 face) to 16 min (at most 128 atoms, 8 faces) on 16 vCPUs (AMD EPYC), summing to 40 min.", "r²SCAN relaxation in a fixed cell, 7 runs (cell with vacuum): from 26 s (44 atoms, 6 k-points, 8 steps) to 94 s (132 atoms, 3 k-points, 6 steps) on 16 vCPUs, summing to 5.8 min.", "r²SCAN single point, 10 runs: from 12 s (44 atoms, 18 k-points) to 63 s (88 atoms, 3 k-points, cell with vacuum) on 16 vCPUs, summing to 4.0 min.", "r²SCAN single point, 3 runs (44 atoms): from 21 s (15 k-points) to 29 s (4 k-points, cell with vacuum) on 4 vCPUs (AMD EPYC), summing to 78 s.", "r²SCAN single point with band energies, 3 runs (cell with vacuum): from 45 s (88 atoms, 9 k-points, bands at 14 k-points) to 93 s (132 atoms, 3 k-points, bands at 10 k-points) on 16 vCPUs (AMD EPYC), summing to 3.6 min.", "r²SCAN single point with band energies (44 atoms, 8 k-points, bands at 1 k-point): 19 s on 4 vCPUs (AMD EPYC).", "HSE06 single point (44 atoms, 4 k-points): 16 s on 32 vCPUs (Intel Xeon).", "HSE06 single point, 3 runs (cell with vacuum): from 51 s (44 atoms, 4 k-points) to 2.1 min (88 atoms, 2 k-points) on 16 vCPUs, summing to 5.1 min.", "Together these used 16 vCPU-hours.", "These runs were for 4 cuts of its faces together."]}}